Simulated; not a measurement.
{"formula": "BaAg6Se4", "space_group": "I4/mmm", "property": "phonon spectrum", "method": {"name": "harmonic phonons by finite displacements in r²SCAN", "program": "Our DFT code for the forces and phonopy 4.13 for the interpolation, with our own scripts for the force constants and sums", "known_error": "In our tests of r²SCAN, 11 of 136 crystals with a measured structure had an imaginary mode, and in 7 crystals whose lowest mode was at 20i to 73i cm⁻¹, VASP's lay within 9 cm⁻¹ of it."}, "notes": ["The force constants are from frozen waves at 4 distinct wavevectors, on a superlattice that is at least 8 Å across. The softest waves were calculated again with more k-points.", "The electrons are smeared by 0.15 eV, which weakens any anomaly that comes from the Fermi surface.", "The zone's boundary is listed only where a wave doubles the cell.", "In a metal an imaginary mode can depend on the functional: in our test on a compound without moments, one of about 70i cm⁻¹ in r²SCAN was a real 75 in PBEsol.", "The k-points can move a metal's low modes far: in our tests a denser mesh raised one by half in one metal, and made a large imaginary one real in another.", "The dispersion's lines are in the reciprocal axes of the conventional cell, and run from Γ up to the wave that doubles the primitive cell. A point with * is interpolated, which is least sure for the lowest branches, and can make a real mode imaginary. On a superlattice under 10 Å across, a low mode with * can be off by half or more, as one was in our test of HfVGe.", "A negative frequency is an imaginary one.", "Wavevectors q are in the reciprocal axes of the conventional cell.", "The remaining notes are on the crystal's structure and ground state.", "r²SCAN puts Cu's and Ag's filled d levels too high, so such a compound's gap is typically 0.6 to 1.1 eV too narrow, and can close."], "caution": "Some of these results are doubtful; see the notes after them.", "values": {"has_imaginary_modes": true, "most_imaginary_frequency_cm-1": -25, "most_imaginary_at": "q = (1/2, 1/2, 0)", "highest_frequency_cm-1": 170, "optical_frequencies_at_gamma_cm-1": [28, 28, 30, 30, 48, 48, 55, 55, 58, 58, 58, 64, 69, 69, 69, 70, 70, 73, 73, 90, 98, 98, 116, 116, 117, 130, 130, 162, 162, 169], "frequencies_at_zone_boundary_cm-1": {"q = (1/2, 1/2, 0)": [-25, -24, 32, 33, 36, 36, 38, 44, 44, 49, 49, 51, 52, 61, 63, 63, 74, 83, 83, 106, 106, 131, 132, 134, 135, 135, 148, 148, 150, 150, 154, 154, 157], "q = (0, 0, 1)": [14, 14, 19, 19, 37, 40, 40, 42, 42, 42, 47, 47, 58, 58, 58, 65, 70, 70, 70, 76, 76, 89, 93, 100, 100, 115, 115, 130, 130, 141, 162, 166, 168], "q = (1/2, 0, 1/2)": [16, 19, 37, 37, 41, 44, 45, 47, 47, 51, 58, 59, 61, 61, 69, 70, 75, 75, 87, 90, 91, 98, 103, 104, 104, 125, 126, 137, 146, 152, 153, 160, 160]}, "dispersion_cm-1": {"(ζ, 0, 0)": {"ζ = 0": [0, 0, 0, 28, 28, 30, 30, 48, 48, 55, 55, 58, 58, 58, 64, 69, 69, 69, 70, 70, 73, 73, 90, 98, 98, 116, 116, 117, 129, 129, 162, 162, 169], "ζ = 1/2*": [14, 20, 37, 37, 41, 44, 45, 46, 47, 51, 58, 59, 60, 61, 70, 70, 75, 75, 87, 91, 91, 98, 103, 103, 104, 123, 128, 136, 147, 150, 154, 159, 160], "ζ = 1": [14, 14, 19, 19, 37, 40, 40, 42, 42, 42, 47, 47, 58, 58, 58, 65, 70, 70, 70, 76, 76, 89, 93, 100, 100, 115, 115, 130, 130, 141, 162, 166, 168]}, "(ζ, ζ, 0)": {"ζ = 0": [0, 0, 0, 28, 28, 30, 30, 48, 48, 55, 55, 58, 58, 58, 64, 69, 69, 69, 70, 70, 73, 73, 90, 98, 98, 116, 116, 117, 129, 129, 162, 162, 169], "ζ = 1/4*": [-10, 26, 32, 35, 38, 38, 42, 43, 48, 57, 61, 61, 65, 65, 69, 70, 72, 74, 78, 87, 95, 109, 110, 111, 118, 126, 128, 130, 136, 140, 154, 155, 159], "ζ = 1/2": [-25, -24, 32, 33, 36, 36, 38, 44, 44, 49, 49, 51, 52, 61, 63, 63, 74, 83, 83, 106, 106, 131, 132, 134, 135, 135, 148, 148, 150, 150, 154, 154, 157]}, "(0, 0, ζ)": {"ζ = 0": [0, 0, 0, 28, 28, 30, 30, 48, 48, 55, 55, 58, 58, 58, 64, 69, 69, 69, 70, 70, 73, 73, 90, 98, 98, 116, 116, 117, 129, 129, 162, 162, 169], "ζ = 1/2*": [8, 8, 21, 23, 23, 35, 35, 47, 47, 51, 51, 55, 58, 58, 58, 65, 70, 70, 70, 74, 74, 82, 93, 99, 99, 116, 116, 127, 130, 130, 161, 164, 170], "ζ = 1": [14, 14, 19, 19, 37, 40, 40, 42, 42, 42, 47, 47, 58, 58, 58, 65, 70, 70, 70, 76, 76, 89, 93, 100, 100, 115, 115, 130, 130, 141, 162, 166, 168]}}, "density_of_states": {"bin_width_cm-1": 10, "percent_of_modes": [1, 2, 3, 8, 12, 10, 11, 8, 4, 6, 4, 4, 7, 5, 4, 8, 2], "percent_imaginary": 1.8}, "mean_frequency_cm-1": null, "zero_point_energy_meV_per_atom": null, "vibrational_entropy_J_per_K_mol_atoms": null, "isochoric_heat_capacity_J_per_K_mol_atoms": null}, "structure": {"cell": {"a": 4.25, "c": 28.336}, "sites": [["Ag", "4d", 0, 0.5, 0.25], ["Ag", "8g", 0, 0.5, 0.124], ["Ba", "2a", 0, 0, 0], ["Se", "4e", 0, 0, 0.1874], ["Se", "4e", 0, 0, 0.4385]], "relaxed_in": "r²SCAN", "starting_structure": "a calculated one from the Alexandria database"}, "ground_state": {"method": "r²SCAN", "program": "our DFT code", "energy_above_hull_meV_per_atom": 42, "magnetic_order": "none"}, "notes_on_the_results": {"notes": ["There are imaginary modes at 1 of the 4 wavevectors that were calculated. The lowest calculated mode is 25i cm⁻¹ at q = (1/2, 1/2, 0). It has 76% of its kinetic energy on Ag and 24% on Se. Ag moves furthest. So the crystal, as calculated, would probably distort at 0 K, unless zero-point motion prevents it. Heat can make such a structure stable, which harmonic phonons can't show.", "The sums over the modes don't count as values, since they need every mode to be real. With every imaginary mode, which is 1.8% of all, taken as a real one of the same size, the sums over the zone give a mean frequency of 83 cm⁻¹, a zero-point energy of 15.4 meV per atom, and at 298 K an entropy of 52.0 and a heat capacity of 24.5 J/(K·mol of atoms).", "It's calculated as a metal, without LO–TO splitting, so if the real crystal has a gap, the top of each band of modes may be too low."]}, "run_times": {"this_property": ["Our DFT code, r²SCAN single point (11 atoms, 392 k-points): 27 s on 4 vCPUs (AMD EPYC).", "Our DFT code, r²SCAN single point, 55 runs: from 23 s (11 atoms, 1,024 k-points) to 4.5 min (22 atoms, 512 k-points) on 16 vCPUs, summing to 2.0 h.", "phonopy, phonon spectrum and thermal properties from given force constants (11 atoms): 1 s on 4 vCPUs (AMD EPYC).", "phonopy, phonon density of states from given force constants (11 atoms): 2 s on 4 vCPUs (AMD EPYC).", "phonopy, phonon dispersion from given force constants (11 atoms): 1 s on 4 vCPUs (AMD EPYC).", "Together these used 32 vCPU-hours."]}}